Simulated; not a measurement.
{"formula": "Y2FeCoGe4", "space_group": "Amm2", "property": "magnetic ground state among collinear orders", "method": {"name": "r²SCAN", "program": "dft", "known_error": "On metals of V to Ni other than oxides and halides in our tests, it told rightly whether a magnet has a net moment or is an antiferromagnet in 82 of 96, made strong magnets' net moments 14% too large on average, and gave moments to 13 of 22 that have no magnetic order. Its competing phases and elements may have used any of our builds. Put on one zero, their energies agreed within 0.13 meV per atom in nine of ten, but about one magnetic run in fifty ended in another state."}, "notes": ["The moments are spins alone, and a site's is that within a sphere whose radius is about 0.4 of its atom's shortest bond.", "A label such as Y1 counts that element's sites, in the structure's order.", "r²SCAN puts the magnetic metals Cr, Fe and Co too low in energy beside many of their compounds, so one that has been made can seem unstable, most of all where that element is among its competing phases.", "Plain r²SCAN's moments in the antiferromagnetic metals that we tested were about right where the measured ones are large, but 1 to 2 μB too high where those are about 2 μB or less. Plain r²SCAN also gives moments, small or large, to many metals that have no magnetic order."], "caution": "Some of these results are doubtful; see the notes after them.", "values": {"magnetic_order": "antiferromagnetic", "kind_of_order_is_decided_in_this_method": true, "net_moment_μB_per_formula_unit": 0.0, "site_moments_μB": {"Y1": [0.03, -0.03], "Fe": [2.06, -2.06]}, "list_of_orders": [{"order": "spins opposed in half of the Fe–Fe pairs at 4.20 Å and half at 8.40 Å", "energy_meV_per_magnetic_atom": -70}, {"order": "the ground state's order (spins opposed in half of the Fe–Fe pairs at 4.20 Å and all at 8.40 Å)", "energy_meV_per_magnetic_atom": -66}, {"order": "spins opposed in half of the Fe–Fe pairs at 4.20 Å and none at 8.40 Å", "energy_meV_per_magnetic_atom": -66}, {"order": "parallel spins", "energy_meV_per_magnetic_atom": 0}, {"order": "spins opposed in all of the Fe–Fe pairs at 4.20 Å and half at 8.40 Å", "energy_meV_per_magnetic_atom": 0.2}]}, "structure": {"cell": {"a": 4.162, "b": 4.196, "c": 16.462}, "sites": [["Y", "2a", 0, 0, 0], ["Y", "2b", 0.5, 0, 0.2156], ["Fe", "2a", 0, 0, 0.7905], ["Co", "2b", 0.5, 0, 0.4259], ["Ge", "2a", 0, 0, 0.3609], ["Ge", "2a", 0, 0, 0.6511], ["Ge", "2b", 0.5, 0, 0.5618], ["Ge", "2b", 0.5, 0, 0.8613]], "relaxed_in": "r²SCAN", "starting_structure": "a calculated one from the Open Quantum Materials Database"}, "ground_state": {"method": "r²SCAN", "program": "dft", "energy_above_hull_meV_per_atom": 78}, "notes_on_the_results": {"notes": ["By their coarse meshes of k-points, the list's energies can be several meV off.", "Spins are opposed in all of the Fe–Fe pairs at 4.16 Å and in none at 4.20 Å. The spins form alternating (102) layers, 3.7 Å apart.", "This is the lowest state found from 12 collinear starts. The list's distances and energies, per Fe, are from rougher runs with fewer k-points, on the structure relaxed from parallel spins. With the two compared states relaxed and with the full k-points, this state lies 80 meV per Fe below parallel spins. The order that is lowest in the list ends 0.4 meV per Fe above this one. The list leaves out further states, from −44 up."]}}